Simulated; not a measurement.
{"formula": "CaPt2Sn4", "space_group": "Pnma", "property": "electric field gradients and quadrupole couplings", "method": {"name": "r²SCAN", "program": "dft", "known_error": "These runs use's own PAW data, which differ from the ground state's."}, "notes": ["The gradients are for atoms at rest. Vzz is the tensor's principal value of largest size. A coupling is the size of eQVzz/h, for the isotope's tabulated quadrupole moment Q (Stone, IAEA, INDC(NDS)-0833, 2021). A site's number counts its element's sites in the structure's order.", "Spin–orbit coupling is left out, which can move the gradients at and beside Pt and Sn. In our tests it moved some heavy elements' by next to nothing, and Bi's in Bi₂Se₃ by over half.", "The remaining notes are on the crystal's structure and ground state.", "r²SCAN puts grey tin, the reference for Sn, about 0.1 eV per atom too far below white tin, the metal (against the real difference in Mehl et al., arXiv:2010.07168). So a metal's formation energy can be about 0.1 eV too high for each Sn atom, as our fit to measured intermetallics also finds, with a wide scatter. That changes its energy above the hull only where elemental Sn is a competing phase."], "caution": "Some of these results are doubtful; see the notes after them.", "values": {"sites": {"Ca": {"Vzz_1e21_V_per_m2": 1.66, "asymmetry": 0.38, "isotope": "43Ca", "quadrupole_coupling_size_MHz": 1.64, "highest_NQR_line_MHz": 0.346}, "Pt1": {"Vzz_1e21_V_per_m2": -3.92, "asymmetry": 0.45, "Vzz_axis": "along b"}, "Pt2": {"Vzz_1e21_V_per_m2": -3.33, "asymmetry": 0.58, "Vzz_axis": "along b"}, "Sn1": {"Vzz_1e21_V_per_m2": -4.95, "asymmetry": 0.37}, "Sn2": {"Vzz_1e21_V_per_m2": 13.7, "asymmetry": 0.36}, "Sn3": {"Vzz_1e21_V_per_m2": 7.57, "asymmetry": 0.59}, "Sn4": {"Vzz_1e21_V_per_m2": 12.4, "asymmetry": 0.19}}}, "structure": {"cell": {"a": 18.652, "b": 4.448, "c": 7.514}, "sites": [["Ca", "4c", 0.1438, 0.25, 0.0329], ["Pt", "4c", 0.2146, 0.25, 0.5445], ["Pt", "4c", 0.4644, 0.25, 0.7465], ["Sn", "4c", 0.0659, 0.25, 0.4802], ["Sn", "4c", 0.307, 0.25, 0.25], ["Sn", "4c", 0.3176, 0.25, 0.8277], ["Sn", "4c", 0.4656, 0.25, 0.3731]], "relaxed_in": "r²SCAN", "starting_structure": "a calculated one from the Alexandria database"}, "ground_state": {"method": "r²SCAN", "program": "dft", "energy_above_hull_meV_per_atom": 35, "magnetic_order": "none"}, "notes_on_the_results": {"notes": ["At Pt1, a coarser mesh of k-points changes the gradient by 13%.", "At Pt2, a coarser mesh of k-points changes the gradient by 9%.", "By Löwdin's projections in the DFT code, Pt1's d orbitals hold 9.05 electrons, and dxy + dx²−y² − (dxz + dyz)/2 − dz² is +0.02, with z along the axis of Vzz; Pt2's d orbitals hold 9.06 electrons, and dxy + dx²−y² − (dxz + dyz)/2 − dz² is +0.02, with z along the axis of Vzz. These counts move charge from anions to cations, so they compare only between sites with like neighbours, and to about 0.03 electron. A positive imbalance makes Vzz more positive, but uneven p orbitals, which aren't counted, often outweigh it.", "The gradient at Pt1 and Pt2 is what is left of large parts that cancel.", "At Ca, Sn1, Sn2, Sn3 and Sn4, a coarser mesh of k-points may change the gradient by up to a quarter, or by 0.04 × 10²¹ V/m² where it is small.", "We haven't compared a gradient at Pt1 and Pt2 with measurement, so the known error doesn't cover it."]}, "run_times": {"this_property": ["r²SCAN single point with electric field gradients (28 atoms, 160 k-points): 3.7 min on 4 vCPUs (Intel Xeon).", "r²SCAN single point with electric field gradients on a coarser k-mesh as a check (28 atoms, 100 k-points): 87 s on 4 vCPUs (Intel Xeon).", "r²SCAN single point (28 atoms, 140 k-points): 85 s on 16 vCPUs (Intel Xeon).", "Together these used 43 vCPU-minutes."]}}